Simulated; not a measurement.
{"series": "Capture at the levels of Al_C–N_C in diamond", "what_changes": "the charge", "about": "These values are gathered from the members' own records, and the series may have further members that aren't given here. A pair of members is compared in the methods that have both. The methods disagree on it if two put it in opposite orders, each by more than any stated margin, and it's otherwise too close to tell if one is within that margin. Signs are counted likewise. A percentage is null where the mean size is within the margin. Agreement between methods doesn't show that they're right.", "quantities": [{"quantity": "the level above the valence band, in eV", "methods_and_checks": ["DFT, in supercells of 120 to 224 sites, with the screened hybrid HSE06, r²SCAN with 1/ε∞ of exact exchange (DD-r²SCAN), the middle-range hybrid HISS and plain r²SCAN. Each has its own band edges and its own curves, along the line between the two charges' minima. A small v is a vacancy. HSE06's levels passed their lab check, missing 55 measured ones, mostly in Si, Ge and GaN, by 0.13 eV on average (10% of the gap), while HISS's and r²SCAN's failed it. HSE06's differences within a host missed by 0.14 eV, nearly their own mean size, its only three in oxides were about 0.4 eV too shallow, and no gate oxide or silicon nitride was checked."], "members": [{"member": "(+1/0)", "note": "Its own record has further notes. It's outside the gap in r²SCAN.", "HSE06": 0.04, "HISS": 0.17}, {"member": "(0/-1)", "note": "Its own record has further notes.", "HSE06": 4.71, "DD-r²SCAN": 4.68, "HISS": 5.1, "r²SCAN": 4.0}, {"member": "(-1/-2)", "note": "It's outside the gap in r²SCAN.", "HSE06": 5.17, "DD-r²SCAN": 5.37, "HISS": 5.68, "r²SCAN": 4.62}]}, {"quantity": "the mean of the two charges' relaxation energies, in eV", "methods_and_checks": ["DFT, in supercells of 120 to 224 sites, with the screened hybrid HSE06, r²SCAN with 1/ε∞ of exact exchange (DD-r²SCAN), the middle-range hybrid HISS and plain r²SCAN. Each has its own band edges and its own curves, along the line between the two charges' minima. A small v is a vacancy. These missed their lab check: 20 in HSE06, mostly in GaN, were too large by 0.17 eV on average (53% of their mean), as an offset and not a factor, though changes within a host were good to 28%."], "members": [{"member": "(+1/0)", "note": "Its own record has further notes.", "HSE06": 0.19, "DD-r²SCAN": 0.2, "HISS": 0.28, "r²SCAN": 0.06}, {"member": "(0/-1)", "note": "Its own record has further notes. HSE06's, DD-r²SCAN's, HISS's and r²SCAN's rest on an extended curve.", "HSE06": 1.69, "DD-r²SCAN": 1.75, "HISS": 1.98, "r²SCAN": 1.51}, {"member": "(-1/-2)", "HSE06": 0.63, "DD-r²SCAN": 0.64, "HISS": 0.72, "r²SCAN": 0.52}], "agreement": {"margin": 0.03, "all methods": {"on_each_member's_sign": {"agree": 3, "disagree": 0}, "on_each_pair's_order": {"agree": 3, "disagree": 0}}, "DD-r²SCAN against HSE06": {"on_each_member's_sign": {"agree": 3, "disagree": 0}, "on_each_pair's_order": {"agree": 3, "disagree": 0}, "mean_difference": 0.0267, "mean_absolute_difference_as_percent_of_the_mean_size": 3.2, "mean_absolute_difference_in_changes_between_members_as_percent_of_their_mean_size": 3.3}, "HISS against HSE06": {"on_each_member's_sign": {"agree": 3, "disagree": 0}, "on_each_pair's_order": {"agree": 3, "disagree": 0}, "mean_difference": 0.157, "mean_absolute_difference_as_percent_of_the_mean_size": 18.7, "mean_absolute_difference_in_changes_between_members_as_percent_of_their_mean_size": 13.3}, "r²SCAN against HSE06": {"on_each_member's_sign": {"agree": 3, "disagree": 0}, "on_each_pair's_order": {"agree": 3, "disagree": 0}, "mean_difference": -0.14, "mean_absolute_difference_as_percent_of_the_mean_size": 16.7, "mean_absolute_difference_in_changes_between_members_as_percent_of_their_mean_size": 4.7}}}, {"quantity": "the classical barrier to capturing an electron, in eV, where the level is in the gap and the curves give one under 2.5", "methods_and_checks": ["DFT, in supercells of 120 to 224 sites, with the screened hybrid HSE06, r²SCAN with 1/ε∞ of exact exchange (DD-r²SCAN), the middle-range hybrid HISS and plain r²SCAN. Each has its own band edges and its own curves, along the line between the two charges' minima. A small v is a vacancy. These missed their lab check: half of 16 in HSE06 were 0.12 to 2.3 eV where the measured activation energy is under 0.09, so a high one doesn't show that the real capture is slow."], "members": [{"member": "(+1/0)", "note": "Its own record has further notes. HSE06's is over 2.5."}, {"member": "(0/-1)", "note": "Its own record has further notes. HSE06's, DD-r²SCAN's, HISS's and r²SCAN's rest on an extended curve."}, {"member": "(-1/-2)", "DD-r²SCAN": 0.06, "HISS": 0.04}]}]}